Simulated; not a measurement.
{"formula": "RhPt2", "space_group": "P-3m1", "property": "relaxed structure and formation energy", "method": {"name": "r²SCAN", "program": "dft", "known_error": "On alloys and other crystals with few anions or none in our tests, it missed measured formation enthalpies by 0.05 eV per atom and volumes by 1.5% on average. Its competing phases and elements may have used any of our builds. Put on one zero, their energies agreed within 0.13 meV per atom in nine of ten, but about one magnetic run in fifty ended in another state."}, "notes": ["A learned potential took the relaxation's first steps, and DFT finished it. No distortion of lower symmetry was looked for, except any that an order of spins or orbitals brings, so the crystal may be unstable against one.", "The values with spin–orbit coupling rest on a further run, with no atom moved and the spins started along c. All the others leave it out.", "The hull is built from a list of measured and predicted phases of these elements, in the same method. Most of those were relaxed by a learned potential and then loosely by DFT, which in a few left the potential's cell as it was.", "In our tests the cohesive energies of 22 transition metals missed by 0.4 eV per atom on average, and a compound carries its elements' errors in proportion.", "The states at the Fermi level are averaged over about 0.1 eV.", "The formation energy is relative to fcc Rh and fcc Pt.", "The magnetic orders were compared without spin–orbit coupling, which is strong on Rh, and can change which is lowest.", "r²SCAN can give a metal moments that are too large, or that the real one lacks, and can choose the wrong order."], "values": {"formation_energy_eV_per_atom": -0.011, "energy_above_hull_meV_per_atom": 17, "cohesive_energy_eV_per_atom": 5.61, "band_gap_eV": 0.0, "states_at_fermi_level_per_eV_per_atom": 1.17, "unenhanced_sommerfeld_coefficient_mJ_per_K2_per_mol_of_atoms": 2.75, "density_g_per_cm3": 18.31, "volume_Å3_per_atom": 14.91, "magnetic_order": "antiferromagnetic", "kind_of_order_is_decided_in_this_method": true, "net_moment_μB_per_formula_unit": 0.0, "formation_energy_with_spin_orbit_eV_per_atom": -0.012, "band_gap_with_spin_orbit_eV": 0.0, "states_at_fermi_level_with_spin_orbit_per_eV_per_atom": 1.27, "dimensions_of_bonding": 3, "is_polar": false, "nearest_neighbours_Å": {"Rh–Pt": 2.73}, "neighbours": {"Rh": "6 Pt at 2.73 Å and 6 Rh at 2.77 Å [cuboctahedron]", "Pt": "3 Rh at 2.73 Å and 9 Pt (6 at 2.77 and 3 at 2.83 Å) [cuboctahedron]"}, "lowest_mixture_of_other_formulas": [{"formula": "RhPt3", "space_group": "I4/mmm", "share_of_atoms": 0.667, "formation_energy_eV_per_atom": -0.025, "structure_is_from": "the Materials Project"}, {"formula": "RhPt", "space_group": "I4_1/amd", "share_of_atoms": 0.333, "formation_energy_eV_per_atom": -0.029, "structure_is_from": "Alexandria"}], "energy_above_that_mixture_meV_per_atom": 16}, "structure": {"cell": {"a": 2.765, "c": 6.754}, "sites": [["Rh", "1a", 0, 0, 0], ["Pt", "2d", "1/3", "2/3", 0.327]], "relaxed_in": "r²SCAN", "before_relaxation": {"source": "a calculated one from the Alexandria database", "space_group": "P-3m1", "cell": {"a": 2.781, "c": 6.796}, "sites": [["Rh", "1a", 0, 0, 0], ["Pt", "2d", "1/3", "2/3", 0.3283]]}}, "notes_on_the_results": {"notes": ["The crystal lies 17 meV per atom above another structure of this formula, one from Alexandria in space group Immm. That structure has a formation energy of −0.028 eV per atom and 14.9 Å³ per atom, and is listed with 3 atoms in its primitive cell. On its own mesh of k-points, that structure's gap is zero in r²SCAN."]}, "run_times": {"relaxation_and_ground_state": ["The learned potential PET-MAD, first guess at the structure, which DFT may not use (3 atoms): 19 s on 4 vCPUs (AMD EPYC).", "r²SCAN single point, 13 runs: from 3 s (3 atoms, 882 k-points, light settings) to 11 s (6 atoms, 486 k-points, spin-polarised, light settings) on 4 vCPUs, summing to 82 s.", "r²SCAN single point, 4 runs (spin-polarised): from 5 s (6 atoms, 576 k-points, light settings) to 18 s (12 atoms, 288 k-points, light settings) on 16 vCPUs, summing to 40 s.", "r²SCAN relaxation (3 atoms, 882 k-points, spin-polarised, 5 steps): 15 s on 4 vCPUs (Intel Xeon).", "r²SCAN relaxation, 2 runs (spin-polarised, 5 steps): 6 s (6 atoms, 441 k-points) and 19 s (3 atoms, 4,608 k-points) on 16 vCPUs.", "r²SCAN single point with band energies (6 atoms, 2,304 k-points, bands at 231 k-points, spin-polarised): 29 s on 16 vCPUs (Intel Xeon).", "r²SCAN single point with density of states (6 atoms, 324 k-points, 2,592-point k-mesh for the density of states, spin-polarised): 6 s on 16 vCPUs (AMD EPYC).", "r²SCAN+SOC single point with density of states (6 atoms, 324 k-points, 2,592-point k-mesh for the density of states): 43 s on 16 vCPUs (Intel Xeon).", "Together these used 46 vCPU-minutes."]}}